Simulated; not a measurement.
{"formula": "Pr2O3", "space_group": "Ia-3", "property": "large polarons", "method": {"name": "r²SCAN, by Fröhlich's model and Feynman's solution of it, from the band masses, the Born charges and the vibrations at Γ", "program": "our DFT code", "known_error": "In our tests on six simple semiconductors and halides, the electrons' coupling lay within 20% of the value that follows from measurements in five (listed by Devreese, arXiv:cond-mat/0004497) and was half of it in CuCl (whose measured phonon we took from memory), and holes, edges of d or f bands and compounds of Pb, Bi or Po weren't tested; none of those tests used our PAW files with 4f in the core."}, "notes": ["With 4f held in the core, the band edges are those of the other electrons, and the real crystal may have a 4f level between them.", "Masses are in electron masses, at the polar phonons' energy from each band edge, and α is the Fröhlich coupling. The model leaves out short-range forces, which can trap a carrier whatever its α.", "Here k is in the reciprocal vectors of the cell that is given.", "The remaining notes are on the crystal's structure and ground state.", "Pr is calculated as trivalent, with its 4f electrons held in the core, so their moment and levels are left out. Its PAW file is pslibrary's, regenerated with an added f projector that was set by agreement with VASP.", "Pr's filled 4f level can really lie above the anions' bands, and narrow the gap greatly.", "The gap in r²SCAN is usually too narrow, unless a real 4f level lies inside it."], "values": {"electron_frohlich_coupling": 1.96, "electron_polaron_binding_meV": 131, "electron_polaron_mass_m_e": 0.84, "hole_frohlich_coupling": null, "hole_polaron_binding_meV": null, "hole_polaron_mass_m_e": null, "mean_longitudinal_polar_phonon_meV": 65}, "structure": {"cell": {"a": 11.264}, "sites": [["Pr", "8a", 0, 0, 0], ["Pr", "24d", 0.2804, 0, 0.25], ["O", "48e", 0.1007, 0.1406, 0.6284]], "relaxed_in": "r²SCAN", "starting_structure": "a calculated one from the Materials Project"}, "ground_state": {"method": "r²SCAN", "program": "our DFT code", "energy_above_hull_meV_per_atom": 0, "magnetic_order_without_4f_moments": "none"}, "notes_on_the_results": {"notes": ["ε∞ is 4.01 and ε₀ is 14.6, and 1/ε∞ − 1/ε₀, as a mean over directions, is 0.181. The longitudinal polar modes that screen most lie at about 65 meV.", "Electrons, at Γ: the conductivity mass is 0.58, and α uses ⟨√m⟩² = 0.56. Summed over the polar modes, α is 1.96, and with a mean phonon of 65 meV the length √(ħ/2mω) is 10.3 Å. The polaron is bound by 131 meV, and its mass is 0.84.", "Holes, at a point near k = (0.53, 0, 0): the conductivity mass is 8.9, and α uses ⟨√m⟩² = 7.8, over 2 bands. Summed over the polar modes, α is 7.37, and with a mean phonon of 65 meV the length √(ħ/2mω) is 2.7 Å. The polaron is bound by 562 meV, and its mass is 180. The bands' mixing, which is left out, would make the polaron heavier. By direction and band, the masses run from about 3.2 to 19 or more, so one mass stands for them only roughly. The polaron's binding and mass are unsure, since so strongly coupled a carrier may well trap itself and hop, which a large polaron's model doesn't describe. None of these numbers for the holes counts as a value, since in some directions their band turns back short of the energy at which its mass is fitted, so that the fitted masses jump from one direction to the next.", "Each band within 0.12 eV of an edge is calculated out to 0.4 Å⁻¹ from it, and interpolated smoothly between the calculated directions. The conductivity mass is from the carriers' mean squared speed in those bands, by Boltzmann's weights. Their kT is set to two fifths of the phonons' energy, so that a parabolic band's current would be carried at that energy.", "For the coupling and the range of masses, a band is taken as a parabola in each direction, which understates α and the polaron's mass where it flattens further out. Where it doesn't reach the phonons' energy, the parabola is fitted where it comes nearest to that, and is rough. In the coupling, a split-off band counts by its Boltzmann factor at 300 K, or is left out if it's over 0.04 eV away and flat in some direction. A polaron's mass is the conductivity mass times the factor that Feynman's whole solution gives for the ellipsoid that best fits its band."]}, "run_times": {"this_property": ["Our DFT code, r²SCAN DFPT Γ-point phonons, permittivity and Born charges with their ground state (40 atoms, 3×3×3 k-mesh): 14 min on 16 vCPUs (AMD EPYC).", "Our DFT code, r²SCAN single point with band energies, 4 runs (40 atoms, 3×3×3 k-mesh): from 10 s (bands at 10 k-points) to 50 s (bands at 98 k-points) on 16 vCPUs (AMD EPYC), summing to 1.9 min.", "Together these used 4.2 vCPU-hours."]}}